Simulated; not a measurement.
{"formula": "FeNiPd", "space_group": "I4mm", "property": "magnetocrystalline anisotropy and orbital moments", "method": {"name": "r²SCAN with spin–orbit coupling, in the projected form, by second variation, summed by tetrahedra", "program": "dft", "known_error": "On 20 ferromagnetic metals in our tests, given their measured structures and orders, it had the measured easy direction for 16 and the anisotropy constant within a factor of two for 10, but another order can reverse its sign. r²SCAN has no unique form for spins that can tilt. On 60 random magnets with small cells, in the DFT code but with smearing, older PAW data and coarser k-meshes, the spin–orbit part in its multicollinear form, which we trust less, differed from the projected form's by a median of 21%, and had the other sign for 6. In the projected form, second variation came within 10% of self-consistent runs for 56 of the 58 of those that had both."}, "notes": ["The anisotropy is for 0 K, and includes the dipolar energy. We haven't tested the orbital moments against measurements.", "The remaining notes are on the crystal's structure and ground state.", "r²SCAN puts the magnetic metals Cr, Fe and Co too low in energy beside many of their compounds, so one that has been made can seem unstable, most of all where that element is among its competing phases.", "r²SCAN can give a metal moments that are too large, or that the real one lacks, and can choose the wrong order."], "values": {"anisotropy_constant_MJ_per_m3": -0.93, "anisotropy_energy_meV_per_magnetic_atom": -0.11, "easy_plane_at_right_angles_to": "c", "direction_is_clear_of_the_k_point_error": true, "field_that_turns_it_out_of_the_plane_T": 1.9, "spin_magnetisation_T": 1.26, "orbital_moments_μB": {"spins along c": {"Fe": 0.056, "Ni": 0.052, "Pd": 0.027}, "spins along a": {"Fe": 0.053, "Ni": 0.056, "Pd": 0.027}}}, "structure": {"cell": {"a": 2.657, "c": 10.713}, "sites": [["Fe", "2a", 0, 0, 0], ["Ni", "2a", 0, 0, 0.3495], ["Pd", "2a", 0, 0, 0.6755]], "relaxed_in": "r²SCAN", "starting_structure": "a calculated one from the Alexandria database"}, "ground_state": {"method": "r²SCAN", "program": "dft", "energy_above_hull_meV_per_atom": 70, "magnetic_order": "ferromagnetic"}, "notes_on_the_results": {"notes": ["Spin–orbit coupling is added to the collinear state by second variation. In r²SCAN the spin moments within atomic spheres are Fe 3.15, Ni 0.84, Pd 0.28 μB. The magnetic atoms are taken to be those of Fe and Ni.", "The spins lie in the plane at right angles to c. Along c they cost 0.110 meV per magnetic atom more, so K = −0.93 MJ/m³, to within about 0.04 from the k-points and how they are summed.", "In meV per magnetic atom, the energy along a less that along c is made of −0.072 from spin–orbit coupling in second variation with smearing, −0.002 from removing the smearing and −0.036 from the dipolar fields between the atoms (without a sample's shape). Half the change in each element's spin–orbit energy is Fe +0.003, Ni −0.058, Pd −0.018. That splits what two elements cause together equally between them, and would add up to the first part if second order were exact.", "Orbital moments are means over a site's atoms, projected on orthogonalised (Löwdin) atomic orbitals, in second variation, and positive where parallel to the atom's spin.", "As a magnet it has no easy axis, and so no magnetic hardness.", "The dipolar part is summed over the spin density of the run without spin–orbit coupling. It leaves out each atom's field on itself, taking an atom to be all the points that lie nearest to it.", "In its projected form, r²SCAN sees the spin density only along the direction that is being tested, so a tilt of the spins away from that direction has no exchange field.", "The finest k-mesh has 30,375 points. The directions' energies are summed on it by tetrahedra, which have no smearing but converge more slowly with the k-mesh. The density, the spin and orbital moments and the elements' shares have a Gaussian smearing of 0.1 eV. The PAW data and the cutoff, of 561 eV, are the defaults of the DFT code."]}, "run_times": {"this_property": ["r²SCAN single point (3 atoms, 1,125 k-points, spin-polarised): 12 s on 4 vCPUs (Intel Xeon).", "NumPy and SciPy, dipolar sum over the spin density: 1 s on 4 vCPUs (Intel Xeon).", "r²SCAN single point with force-theorem magnetic anisotropy, continued from the converged state, 2 runs (3 atoms, 1,125 k-points, spin-polarised): 81 s (9,000-point k-mesh for the non-self-consistent bands) and 3.1 min (30,375-point k-mesh for the non-self-consistent bands) on 4 vCPUs (Intel Xeon).", "Together these used 19 vCPU-minutes."]}}